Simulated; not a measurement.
{"formula": "RbKTe2", "space_group": "P-62m", "property": "spin–orbit splittings at the band edges", "method": {"name": "r²SCAN with spin–orbit coupling", "program": "dft", "known_error": "In our tests on 11 semiconductors with no atom heavier than tellurium, r²SCAN's split-off energies were typically 5% under the measured ones (in Carrier and Wei, arXiv:cond-mat/0403409), while its gaps are usually too narrow, and its spin splittings have had only one test against measurement (Sakano et al., arXiv:1205.3005)."}, "notes": ["The bands, and so the gap, were made self-consistent with spin–orbit coupling, with no atom moved.", "The remaining notes are on the crystal's structure and ground state.", "Without spin–orbit coupling, a narrow gap in r²SCAN+rVV10 of a compound of Sb, Te, Hg or Tl can be too wide as well as too narrow.", "With spin–orbit coupling a gap in r²SCAN+rVV10 is usually too narrow, so it needn't be nearer the real one than the gap without."], "values": {"r²SCAN_gap_without_the_coupling_eV": 0.7, "r²SCAN_gap_with_the_coupling_eV": 0.47, "valence_top_at": "Γ", "conduction_bottom_at": "A", "valence_spin_splitting_meV": 0, "valence_spin_splitting_coefficient_α_eV_Å": "under 0.05", "conduction_spin_splitting_meV": 0, "conduction_spin_splitting_coefficient_α_eV_Å": "under 0.05"}, "structure": {"cell": {"a": 9.664, "c": 6.582}, "sites": [["Rb", "3f", 0.3484, 0, 0], ["K", "3g", 0.6805, 0, 0.5], ["Te", "2e", 0, 0, 0.2136], ["Te", "4h", "1/3", "2/3", 0.2877]], "relaxed_in": "r²SCAN+rVV10", "starting_structure": "a calculated one, made by putting other elements into a structure from the Materials Project or the Crystallography Open Database and relaxing it with the learned potential PET-OMat"}, "ground_state": {"method": "r²SCAN+rVV10", "program": "dft", "energy_above_hull_meV_per_atom": 28, "magnetic_order": "none"}, "notes_on_the_results": {"notes": ["Without the coupling, the conduction edge at A has three levels within 222 meV. With it, the second pair of levels there lies 4.2 meV higher than the first, and the third 215 meV higher. The closest fit to one threefold level has a split-off energy of 4.8 meV. That doesn't count as a value, since the fit misses one of the levels by 5.0 meV.", "Without the coupling, the valence edge isn't a threefold level that lies clear of the other bands, so it gets no split-off energy.", "Spins at the valence edge: the band's two branches lie within 1 meV of each other. Near Γ they have no splitting that is linear in k, or one with a coefficient under 0.05 eV Å.", "Spins at the conduction edge: the band's two branches lie within 1 meV of each other. Near A they have no splitting that is linear in k, or one with a coefficient under 0.05 eV Å."]}, "run_times": {"this_property": ["r²SCAN single point (12 atoms, 36 k-points): 11 s on 4 vCPUs (Intel Xeon 6975P-C).", "r²SCAN single point (12 atoms, 96 k-points): 13 s on 16 vCPUs (AMD EPYC).", "r²SCAN single point with band energies (12 atoms, 80 k-points, bands at 35 k-points): 11 s on 16 vCPUs (AMD EPYC).", "r²SCAN single point with band energies (12 atoms, 80 k-points, bands at 9 k-points): 20 s on 4 vCPUs (AMD EPYC).", "r²SCAN+SOC single point with band energies (12 atoms, 36 k-points, with a search for the band edges over many further k-points): 52 s on 16 vCPUs (AMD EPYC).", "Together these used 22 vCPU-minutes."]}}